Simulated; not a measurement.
{"formula": "V4Mo2O13", "space_group": "P1", "property": "refractive index and optical absorption", "method": {"name": "r²SCAN+U by independent particles, moved to HSE06's gap, without excitons, local fields, phonons or spin–orbit coupling", "program": "dft", "known_error": "We have no test on magnets, and in our tests on 54 other crystals with direct gaps over 1.2 eV, it missed the refractive index measured below the gap by 3% on average."}, "notes": ["HSE06 can hold up moments and open a false gap in a compound that is really a metal, as many with one d electron or a mixed valence are.", "The onsets share the error of HSE06's gap. In our tests on seven magnetic oxides of Ti or V, HSE06's gap was 0.9 to 2.2 eV wider than the measured one.", "The remaining notes are on the crystal's structure and ground state.", "In our tests on oxides, the gap in r²SCAN with a U missed measured ones by 0.5 eV on average, and was about as often too wide as too narrow.", "r²SCAN+U can choose the wrong magnetic order, or give one to a crystal that really has none."], "caution": "Some of these results are doubtful; see the notes after them.", "structure": {"cell": {"a": 5.064, "b": 5.226, "c": 9.137, "alpha": 99.43, "beta": 89.63, "gamma": 98.81}, "sites": [["V", "1a", 0, 0, 0], ["V", "1a", 0.1394, 0.7737, 0.6768], ["V", "1a", 0.5086, 0.2395, 0.2517], ["V", "1a", 0.7331, 0.1103, 0.6195], ["Mo", "1a", 0.0408, 0.718, 0.3205], ["Mo", "1a", 0.4609, 0.5124, 0.9103], ["O", "1a", 0.0115, 0.912, 0.5005], ["O", "1a", 0.2089, 0.4558, 0.3297], ["O", "1a", 0.2061, 0.9255, 0.1949], ["O", "1a", 0.2867, 0.321, 0.0391], ["O", "1a", 0.2827, 0.778, 0.8833], ["O", "1a", 0.4775, 0.3031, 0.7445], ["O", "1a", 0.4722, 0.8203, 0.6048], ["O", "1a", 0.602, 0.1795, 0.4139], ["O", "1a", 0.7123, 0.597, 0.2584], ["O", "1a", 0.7369, 0.122, 0.1122], ["O", "1a", 0.7894, 0.6347, 0.9693], ["O", "1a", 0.9353, 0.0217, 0.7832], ["O", "1a", 0.9712, 0.4698, 0.6383]], "relaxed_in": "r²SCAN+U (U = 1 eV on V and 2.7 eV on Mo)", "starting_structure": "a calculated one from the Open Quantum Materials Database"}, "values": {"refractive_index_at_long_wavelengths": 2.57, "electronic_permittivity": 6.58, "refractive_index_at_589_nm": 2.63, "refractive_index_at_589_nm_by_polarisation": {"at 40° from b": 2.42, "at 40° from c": 2.66, "at 22° from a": 2.85}, "birefringence_at_long_wavelengths": 0.409, "birefringence_at_589_nm": 0.425, "abbe_number": null, "onset_of_direct_absorption_at_1_per_μm_eV": 1.37, "onset_above_band_gap_eV": 0.07, "onset_of_direct_absorption_at_10_per_μm_eV": 1.79, "direct_absorption_at_589_nm_per_μm": 17, "efficiency_of_an_ideal_solar_cell_0.5_μm_thick_by_direct_absorption_percent": 31.3}, "ground_state": {"method": "r²SCAN+U", "program": "dft", "energy_above_hull_meV_per_atom": 98, "magnetic_order": "ferromagnetic", "kind_of_order_is_decided_in_this_method": false}, "notes_on_the_results": {"notes": ["Every transition is moved up by 0.94 eV, which makes the least direct gap 1.37 eV, as in HSE06. The band gap in HSE06 is 1.31 eV, and without phonons nothing is absorbed between the two.", "The transition across r²SCAN+U's least direct gap, at Γ, is weak: its Kane energy 2|p|²/m is 0.05 eV, as a mean over polarisations. No transition at that point up to 3.0 eV higher has a mean Kane energy of 1 eV.", "The polarisations' onsets lie close together: their spread, from where one reaches 1 per μm to where all do, is 0.05 eV.", "Up to 8 eV, the mean ε₂, smoothed, has peaks of 4.8 at 2.7 eV and 6.1 at 6.2 eV.", "Light of 589 nm lies above the direct gap, so the index there is the real part of a complex one, which we haven't tested and which can change fast with the wavelength. The mean index doesn't rise from 656 nm to 486, where it is 2.79 and 2.66, so it has no Abbe number.", "Sunlight (AM1.5G) offers 35.7 mA/cm² above the band gap of 1.31 eV, of which a film 500 nm thick on a mirror, with no reflection at its front, absorbs 33.7 by direct transitions. With only the radiative loss of a perfect absorber with that gap, a film's efficiency would be 31.3%. That is as uncertain as the absorption near the edge.", "The shift exceeds the gap that it corrects, so the strength of the absorption near the edge is uncertain. Where that absorption is strong, the index is uncertain too, even at long wavelengths. In a magnet one shift for all transitions is crude, and those within an ion's own shell, which colour many such crystals, are missing.", "The remaining notes are on the crystal's structure and ground state.", "The magnetic order is undecided, since the lowest states are too close to rank with confidence.", "The gap depends on the order: in r²SCAN+U and on the same k-points, another state, with opposed spins and no net moment, has a gap that is 0.16 eV wider."]}, "run_times": {"this_property": ["HSE06 single point with band energies (19 atoms, 32 k-points, bands at 4 k-points, spin-polarised): 85 s on 16 vCPUs (AMD EPYC).", "r²SCAN+U single point with independent-particle optics, 2 runs (19 atoms, 192 k-points, spin-polarised): 3.0 min (1 k-point for the optics, 52 empty bands) and 15 min (83 empty bands) on 16 vCPUs (AMD EPYC).", "Together these used 5.2 vCPU-hours."]}}